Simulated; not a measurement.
{"material": "amorphous Ge₄₉S₅₁", "family": "infrared chalcogenide glasses", "design": {"base": "Ge", "second": "S", "second_percent": 51, "third": null, "third_percent": 0, "fourth": null, "fourth_percent": 0}, "nominal_atomic_percent": {"Ge": 49.0, "S": 51.0}, "method": "One cell of this glass, which learned potentials quenched from the melt and DFT then relaxed. One cell's values scatter about the glass's. The melts were cooled under a load, which was chosen to bring six trial glasses near their measured densities. So fast a quench leaves more disorder than a real glass has, and the composition may really crystallise or unmix. VASP then calculated the cells in r²SCAN+rVV10 at one k-point, without spin. A cell counts as relaxed if no force is over 0.15 eV/Å. A learned potential proposes how the ions follow a strain or a field, and directions in which it slides are pinned. That can leave one cell's modulus a fifth too high. The moduli are Voigt's averages, an upper bound. Neighbours are counted within 0.4 Å of the sum of their covalent radii but not across four-membered rings, and their means are over the atoms. The mean bond length averages each kind of bond's median. The formation energy is from the elements' crystals and molecules, whose runs had their own cutoff and k-meshes, with no correction. The electrons' responses are plain r²SCAN's. The spectrum is of independent electrons on a finer mesh, with the empty bands raised by HSE06's shift. Tauc's line is fitted where α is 100,000 to 400,000 per cm. The index is at 1550 nm, from that spectrum alone. The index leaves out the defects' absorption, below the Tauc gap or under 0.25 eV in r²SCAN. A nearly gapless cell's index can be a fifth from the others'.", "check_against_measurements": {"summary": "Against measurements on chalcogenide films and glasses, this method's mean error, and its root-mean-square error in a change, were: density 3% low and 4% (32 cases, and 1 with no value); Young's modulus 14% low and 20% (32 cases); index 7% high and 11% (18 cases); dielectric constant κ 4% high and 24% (8 cases, and 2 with no value); Tauc gap 22% low and 29% (27 cases). Over amorphous materials of all sorts, they were 1% high and 2% for 50 bond lengths, and 1% high and 13% for 53 coordination numbers. Between like materials the Tauc gap did no better than predicting no change. There were too few cases to judge dielectric constant κ. No formation energy or thermal conductivity was compared.", "properties": {"density": {"bar": "met", "least_change_taken_as_resolved": "10%"}, "Young's modulus": {"bar": "missed, with an error in a change of 20%, against a bar of 13% and 44% for predicting no change", "least_change_taken_as_resolved": "22%"}, "refractive index": {"bar": "missed, with an error in a change of 11%, against a bar of 3.5% and 22% for predicting no change", "least_change_taken_as_resolved": "13%"}, "mean bond length": {"bar": "missed, with an error in a change of 2.7% among films, against a bar of 2% and 22% for predicting no change", "least_change_taken_as_resolved": "4%"}, "mean coordination number": {"bar": "missed, with an error in a change of 13% (15% among films), against a bar of 10% and 69% for predicting no change", "least_change_taken_as_resolved": "17%"}}, "failed": {"Tauc gap, between like materials": "an error in a change of 29%, against a bar of 9% and 24% for predicting no change"}}, "atoms_in_the_cell": {"Ge": 49, "S": 51}, "density_g_per_cm3": 3.66, "youngs_modulus_gpa": 35.132, "mean_coordination": 2.96, "mean_bond_length_angstrom": 2.359, "formation_energy_ev_per_atom": -0.169, "static_dielectric_constant": 20.162, "refractive_index": 3.23, "tauc_gap_ev": 0.842, "bulk_modulus_gpa": 24.706, "shear_modulus_gpa": 13.908, "electronic_dielectric_constant": 10.168, "hse06_gap_between_levels_at_gamma_ev": 1.02, "failures": [], "structure_from_the_learned_potential": {"cubic_cell_side_angstrom": 13.348, "positions_angstrom": {"Ge": [[3.917, 0.14, 10.928], [2.399, 7.865, 2.73], [3.028, 2.475, 2.473], [11.293, 7.034, 6.041], [9.615, 10.569, 7.07], [4.369, 0.509, 3.313], [2.108, 2.942, 5.927], [8.386, 9.553, 12.213], [2.403, 11.704, 13.326], [1.661, 6.496, 12.888], [4.704, 9.207, 4.845], [10.537, 12.59, 1.329], [12.219, 13.24, 5.812], [1.803, 6.68, 6.03], [6.183, 3.312, 4.143], [6.467, 8.872, 8.736], [0.322, 4.819, 8.774], [6.56, 12.299, 10.53], [13.319, 10.707, 7.896], [10.059, 2.412, 2.611], [2.277, 0.013, 7.121], [1.985, 8.322, 9.672], [8.494, 8.103, 3.214], [10.061, 9.025, 5.154], [9.384, 3.283, 6.274], [0.939, 1.79, 12.908], [7.187, 10.684, 7.31], [6.692, 13.08, 0.013], [4.42, 7.559, 9.242], [11.899, 4.254, 13.188], [8.372, 8.163, 10.19], [8.676, 0.963, 7.665], [10.853, 10.545, 9.25], [0.108, 9.375, 4.006], [5.92, 6.187, 6.369], [1.474, 10.723, 5.635], [2.836, 3.331, 12.551], [0.647, 1.62, 2.091], [10.001, 9.735, 0.72], [10.135, 5.192, 4.72], [7.004, 5.804, 12.267], [10.188, 4.792, 10.324], [2.759, 11.967, 3.739], [12.229, 2.297, 8.378], [7.372, 13.154, 4.461], [9.422, 2.649, 0.139], [9.42, 2.506, 10.86], [6.321, 3.33, 11.722], [4.632, 9.284, 12.368]], "S": [[1.466, 13.257, 11.709], [5.138, 7.061, 11.372], [6.173, 12.841, 2.403], [13.16, 7.183, 4.635], [7.366, 2.49, 9.907], [8.072, 5.871, 10.132], [11.445, 4.055, 3.229], [11.218, 4.784, 8.309], [8.887, 11.252, 2.019], [0.548, 4.54, 6.328], [1.406, 0.987, 5.08], [4.281, 13.316, 13.227], [3.194, 9.416, 6.453], [0.938, 8.256, 11.676], [4.289, 2.568, 10.946], [5.239, 10.422, 10.284], [4.269, 5.795, 7.917], [5.117, 7.044, 4.422], [0.328, 5.371, 0.914], [5.447, 1.129, 5.21], [8.719, 11.322, 10.825], [6.664, 12.703, 8.194], [2.867, 2.242, 7.85], [9.861, 12.723, 6.296], [11.332, 5.982, 11.761], [1.334, 12.619, 1.984], [7.556, 7.433, 7.041], [0.608, 7.279, 8.156], [3.299, 3.905, 4.28], [8.303, 5.815, 3.618], [3.397, 7.181, 0.775], [6.421, 10.614, 5.175], [11.811, 11.02, 0.379], [6.593, 9.584, 0.188], [11.618, 2.172, 6.136], [8.494, 2.161, 4.315], [0.027, 13.098, 8.059], [6.506, 4.046, 6.303], [10.373, 8.255, 9.245], [10.143, 0.555, 12.95], [12.831, 2.822, 11.578], [11.257, 0.478, 3.039], [6.978, 2.147, 0.232], [4.069, 3.825, 1.003], [11.521, 10.43, 4.117], [1.744, 10.519, 9.341], [2.389, 5.13, 11.307], [3.919, 9.986, 2.884], [0.68, 9.114, 1.877], [10.405, 1.058, 9.342], [10.246, 7.799, 1.7]]}}, "structure_relaxed_by_dft": {"cubic_cell_side_angstrom": 13.307, "positions_angstrom": {"Ge": [[3.86, 0.098, 10.865], [2.294, 7.774, 2.79], [3.064, 2.412, 2.38], [11.069, 7.029, 6.108], [9.458, 10.715, 7.193], [4.367, 0.439, 3.276], [2.258, 2.953, 5.87], [8.253, 9.519, 12.218], [2.206, 11.568, 13.301], [1.698, 6.392, 12.824], [4.656, 9.207, 4.84], [10.553, 12.615, 1.204], [11.9, 13.082, 5.424], [1.829, 6.735, 6.112], [6.15, 3.327, 4.05], [6.412, 8.773, 8.684], [0.218, 4.73, 8.659], [6.314, 12.271, 10.397], [13.238, 10.887, 7.947], [10.237, 2.542, 2.596], [2.45, 0.065, 7.131], [1.99, 8.325, 9.693], [8.465, 8.086, 3.257], [9.886, 9.09, 5.312], [9.548, 3.066, 6.143], [0.967, 1.7, 12.838], [7.004, 10.683, 7.322], [6.477, 12.908, 13.28], [4.407, 7.482, 9.298], [11.944, 4.206, 12.976], [8.274, 8.145, 10.189], [8.548, 1.139, 7.672], [10.619, 10.762, 9.448], [0.029, 9.35, 4.111], [5.888, 6.125, 6.359], [1.47, 10.773, 5.674], [2.912, 3.219, 12.407], [0.665, 1.667, 2.081], [9.959, 9.712, 0.687], [10.027, 5.157, 4.78], [7.066, 5.702, 12.324], [10.25, 4.881, 10.1], [2.7, 11.928, 3.734], [12.433, 1.991, 8.162], [7.426, 13.04, 4.258], [9.601, 2.945, 0.216], [9.703, 2.478, 10.749], [6.462, 3.16, 11.854], [4.555, 9.15, 12.442]], "S": [[1.176, 13.033, 11.75], [5.176, 6.941, 11.415], [6.049, 12.577, 2.339], [13.014, 7.173, 4.805], [7.547, 2.328, 10.02], [8.071, 5.838, 10.113], [11.489, 4.259, 3.295], [11.177, 5.187, 8.007], [8.87, 11.321, 1.917], [0.671, 4.529, 6.244], [1.517, 1.006, 5.092], [4.067, 13.214, 13.168], [3.235, 9.518, 6.523], [0.973, 8.215, 11.711], [4.46, 2.497, 10.862], [5.143, 10.317, 10.358], [4.214, 5.752, 7.895], [5.096, 7.035, 4.425], [0.309, 5.283, 0.877], [5.533, 1.114, 5.112], [8.555, 11.44, 10.926], [6.191, 12.602, 8.091], [3.066, 2.298, 7.789], [9.646, 12.788, 6.18], [11.39, 5.995, 11.636], [1.224, 12.56, 2.033], [7.555, 7.332, 7.067], [0.622, 7.304, 8.188], [3.376, 3.905, 4.152], [8.222, 5.773, 3.646], [3.36, 7.044, 0.871], [6.458, 10.52, 5.12], [11.756, 10.995, 0.22], [6.532, 9.498, 0.312], [11.744, 2.124, 5.917], [8.546, 2.176, 4.119], [0.323, 13.232, 8.275], [6.464, 3.99, 6.258], [10.35, 8.431, 9.448], [10.318, 0.82, 12.896], [12.936, 2.814, 11.413], [11.324, 0.468, 3.034], [6.901, 1.9, 0.362], [4.097, 3.774, 0.911], [11.377, 10.417, 4.178], [1.702, 10.528, 9.419], [2.409, 5.065, 11.2], [3.792, 9.903, 2.881], [0.552, 9.044, 1.964], [10.482, 1.008, 9.092], [10.239, 7.805, 1.739]]}}, "run_times": ["melt and quench on a learned NEP in LAMMPS, and an anneal on PET-MAD-S 1.6, 6 runs (100 atoms): 829 to 928 s each on 4 vCPUs (Intel Xeon).", "r²SCAN+rVV10 relaxation in VASP, 6 runs (100 atoms): 353 to 1,541 s each on 16 vCPUs (AMD EPYC, Intel Xeon).", "r²SCAN response to a field in VASP, 4 runs (100 atoms): 1,248 to 2,606 s each on 16 vCPUs (AMD EPYC, Intel Xeon).", "r²SCAN+rVV10 force constants in VASP, 4 runs (100 atoms): 432 to 709 s each on 16 vCPUs (AMD EPYC, Intel Xeon).", "r²SCAN+rVV10 elastic constants in VASP, 6 runs (100 atoms): 592 to 1,098 s each on 16 vCPUs (AMD EPYC, Intel Xeon).", "HSE06 levels in VASP, 4 runs (100 atoms): 120 to 210 s each on 16 vCPUs (AMD EPYC, Intel Xeon).", "r²SCAN optical spectrum in VASP, 4 runs (100 atoms): 342 to 619 s each on 16 vCPUs (AMD EPYC, Intel Xeon)."]}